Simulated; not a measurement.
{"formula": "Ag2InBSe4", "space_group": "I-4", "property": "dielectric response", "method": {"name": "r²SCAN perturbation theory, at 0 K", "program": "dft"}, "notes": ["In our tests on crystals that have gaps under 1.5 eV and no Pb or Bi, the electronic permittivity was up to 40% off.", "The indices and the reflectance, at normal incidence, hold well below the gap and above the vibrations, and the polarisability is by Clausius and Mossotti's relation. A single permittivity is a mean over directions, and the single index and the reflectance follow from the mean electronic permittivity. The principal indices are listed lowest first, and the birefringence is their spread.", "Tensors have x along a and y in the plane of a and b, and a Born tensor is that of the atom at its site's listed position, with a row for each direction of the field. An element's sites are numbered in the structure's order.", "The listed frequencies are harmonic, at Γ and transverse, with each degenerate set given once. Stability away from Γ wasn't calculated.", "The static permittivity is for a cell that keeps its shape, so it leaves out any part from a piezoelectric strain.", "The remaining notes are on the crystal's structure and ground state.", "r²SCAN puts Cu's and Ag's filled d levels too high, so such a compound's gap is typically 0.6 to 1.1 eV too narrow, and can close."], "caution": "Some of these results are doubtful; see the notes after them.", "structure": {"cell": {"a": 5.929, "c": 10.691}, "sites": [["Ag", "2a", 0, 0, 0], ["Ag", "2c", 0, 0.5, 0.25], ["In", "2b", 0, 0, 0.5], ["B", "2d", 0, 0.5, 0.75], ["Se", "8g", 0.2073, 0.2938, 0.8573]], "relaxed_in": "r²SCAN", "starting_structure": "a calculated one, made by putting other elements into a structure from the Materials Project or the Crystallography Open Database and relaxing it with the learned potential PET-OMat"}, "values": {"static_permittivity": 11.3, "electronic_permittivity": 8.19, "ionic_permittivity": 3.11, "refractive_index": 2.86, "principal_refractive_indices": [2.848, 2.869, 2.869], "birefringence": 0.021, "reflectance_below_the_gap": 0.233, "electronic_polarisability_Å3_per_formula_unit": 31.7, "static_permittivity_tensor": [[11.5, 0, 0], [0, 11.5, 0], [0, 0, 10.8]], "electronic_permittivity_tensor": [[8.23, 0, 0], [0, 8.23, 0], [0, 0, 8.11]], "born_charges_e": [{"site": "Ag1", "mean": 1.2, "tensor": [[1.21, 0.13, 0], [-0.13, 1.21, 0], [0, 0, 1.17]]}, {"site": "Ag2", "mean": 1.25, "tensor": [[1.47, 0.01, 0], [-0.01, 1.47, 0], [0, 0, 0.8]]}, {"site": "In", "mean": 2.96, "tensor": [[2.84, 0.22, 0], [-0.22, 2.84, 0], [0, 0, 3.2]]}, {"site": "B", "mean": 1.81, "tensor": [[1.91, -0.5, 0], [0.5, 1.91, 0], [0, 0, 1.63]]}, {"site": "Se", "mean": -1.8, "tensor": [[-1.95, 0.31, -0.67], [0.24, -1.76, 0.35], [-0.48, 0.33, -1.7]]}], "infrared_active_frequencies_cm-1": [19, 57, 61, 84, 125, 147, 166, 185, 219, 224, 511, 530], "permittivity_that_each_adds": [0.13, 0.07, 0.04, 0.2, 1.17, 0.57, 0.22, 0.04, 0.2, 0.09, 0.1, 0.28], "other_optical_frequencies_cm-1": [158, 172, 229], "highest_polar_longitudinal_frequency_cm-1": 543}, "ground_state": {"method": "r²SCAN", "program": "dft", "energy_above_hull_meV_per_atom": 32, "magnetic_order": "none"}, "notes_on_the_results": {"notes": ["The k-mesh may be coarse for the vibrations. It wasn't refined further, since a small error in their forces would change the static permittivity by under 4%.", "The least direct gap is only 1.09 eV in r²SCAN, whose gaps are usually too narrow, so the electronic permittivity and the figures that follow from it may be too large. In our tests r²SCAN's ε∞ was 7% above measurement in GaAs, but 29% in Cu₂O, whose band edge has d states.", "Of the 3.11 that the ions add to the mean permittivity, 1.17 comes from the vibration at 125 cm⁻¹ (kinetic energy 54% Se, 32% Ag and 12% In), 0.57 from that at 147 cm⁻¹ (53% Se, 23% Ag and 23% In) and 0.28 from that at 530 cm⁻¹ (94% B). The lowest vibration that adds 0.1 or more is at 19 cm⁻¹ (63% Ag and 30% Se), and adds 0.13. The polar vibrations' mean frequency, weighted by what each adds and taken over inverse squares, is 76 cm⁻¹.", "The lowest optical vibration's kinetic energy is 63% Ag and 30% Se, and the highest one's 94% B.", "The lowest frequency is too near zero to tell whether the crystal would distort, since for such a vibration a real one under 20 cm⁻¹ can't be told from an imaginary one."], "on_the_method": {"known_error": "In our tests against measurements, in r²SCAN, electronic permittivities over 5, in transition metals' compounds, were typically 16% too high (12 crystals), and static ones under 20 in those compounds were 13% off (10, mostly measured at room temperature)."}}, "run_times": {"this_property": ["r²SCAN DFPT Γ-point phonons, permittivity and Born charges with their ground state (8 atoms, 128 k-points, 432-point k-mesh for the density and further k-points of its own for the field's response): 98 s on 16 vCPUs (AMD EPYC)."]}}